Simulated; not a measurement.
{"formula": "Ba2OSe", "space_group": "Pmn2_1", "property": "doping limits", "method": {"name": "r²SCAN+rVV10 supercells of the charged native defects, at one k-point, corrected for their size, and set against HSE06's band edges", "program": "VASP 6.6.1, with our DFT code for the band edges and the permittivity, and pydefect 0.10.1 for the correction", "known_error": "Where two crystals' limits differed by 0.75 eV or more, the one with the lower value had reached the higher measured carrier density in 26 of 26 p-type pairs, mostly against three oxides, and 36 of 47 n-type ones, and in wide gaps the limits can be too hopeful by 0.7 eV or more."}, "notes": ["The limits are from vacancies of Ba, O and Se; interstitial Ba, O and Se; the antisites O on Ba, Se on Ba, Ba on O and Ba on Se. Net charges are in brackets, with any spin. With its electrons paired, each is taken at its usual charges, or, if it has none, at growing charges of both signs, up to one that is too great for it, and beyond 4 only as far as its ions' full charges lead. Unpaired electrons are tried where one of those states has a level for them. A listed state needn't be the defect's stable one anywhere in the gap, and at a high charge may include carriers that the host traps beside it. The supercell has 48 atoms, and its images lie 10.7 Å apart. There, at one mean-value k-point, away from Γ, VASP relaxed 77 defect structures with PBEsol, and then, with r²SCAN+rVV10, each defect's best at each charge that it held. A relaxation stops, often at its first step in the second functional, once it is predicted to gain under 4 meV more in the first or 8 meV in the second, and that gain is counted. One that runs out of steps may have up to 50 meV left. The size correction (after Kumagai and Oba) uses a static permittivity of 13 to 22 by axis.", "A limit is the Fermi level at which the first of these native defects costs nothing, and says nothing of whether a dopant dissolves or is shallow.", "The remaining notes are on the crystal's structure and ground state.", "The gap in r²SCAN+rVV10 is typically 20 to 30% too narrow, by our tests."], "caution": "Some of these results are doubtful; see the notes after them.", "structure": {"cell": {"a": 4.107, "b": 8.483, "c": 6.553}, "sites": [["Ba", "2a", 0, 0.07, 0], ["Ba", "2a", 0, 0.6508, 0.0856], ["O", "2a", 0, 0.1251, 0.6207], ["Se", "2a", 0, 0.6479, 0.5933]], "relaxed_in": "r²SCAN+rVV10", "starting_structure": "a calculated one from the Open Quantum Materials Database"}, "values": {"host_band_gap_eV": 2.9, "p_type_limit_above_valence_band_eV": null, "n_type_limit_below_conduction_band_eV": -0.58, "growth_for_these_limits": "the best for each doping"}, "ground_state": {"method": "r²SCAN+rVV10", "program": "our DFT code", "energy_above_hull_meV_per_atom": 104, "magnetic_order": "none"}, "notes_on_the_results": {"notes": ["Aligned by the mean electrostatic potential, HSE06's valence-band top lies 0.37 eV below r²SCAN+rVV10's, and its conduction-band bottom 0.29 eV above r²SCAN+rVV10's, whose gap is 2.24 eV with the supercell's settings. The chemical potentials are bounded by the crystal's competing phases, calculated in our DFT code with r²SCAN+rVV10 at 0 K, and by O₂ at 1000 K and 1 bar, with free energies from CODATA and the NIST-JANAF tables. Any lower form of its own formula is ignored. These energies put the crystal 104 meV per atom above its competing phases of other formulas, so it is taken as level with them, which narrows the chemical potentials' range or fixes them. No growth is in equilibrium with so unstable a crystal. Its own atoms' chemical potentials are on average 0.10 eV higher than those that are used, and one element's may be many times that, which could shift a limit either way.", "p-type limit: not settled, since the whole cell rearranged around O on Ba (2+), O on Ba (4+) and one form of Se on Ba (4+), which might pin first. The structures that did settle put it at 0.20 eV or more, counted from the valence-band top into the gap. With the Fermi level at that value, the Se vacancy (2+) costs nothing. This is with chemical potentials, counted from the elements at 0 K, of −3.72 eV for Ba, −1.94 eV for O and −1.07 eV for Se, in equilibrium with solid BaO from the Materials Project, solid BaSe from the Materials Project and solid BaSeO₃ from the Materials Project.", "In that growth, with the Fermi level at the valence-band top, the formation energies, in the order in which the donors would pin it, are −0.40 eV for the Se vacancy (2+), 0.83 eV for Se on Ba (4+), 0.82 eV for Se on Ba (3+, spin 1/2), 0.55 eV for the O vacancy (2+), 1.87 eV for Ba on Se (4+), 1.09 eV for Se on Ba (2+), 3.82 eV for Ba on O (4+), 3.19 eV for Ba on Se (3+, spin 1/2), 1.07 eV for the Se vacancy (+, spin 1/2), 2.20 eV for interstitial Ba (2+), 4.06 eV for Ba on O (3+, spin 1/2), 1.77 eV for Se on Ba (+, spin 1/2), 1.81 eV for the O vacancy (+, spin 1/2), 5.23 eV for Ba on Se (2+, spin 1), 6.03 eV for Ba on O (2+), 4.88 eV for interstitial Ba (+, spin 1/2) and 7.68 eV for Ba on Se (+, spin 1/2). Where a defect costs more at a greater charge, by these energies it never takes that charge with the Fermi level in the gap. Around the Se vacancy (2+), its 6 nearest Ba (at first 3.21 to 3.33 Å away) move about 0.15 Å outwards.", "n-type limit: −0.58 eV, counted from the conduction-band bottom into the gap, and so inside the band. Only with the Fermi level there would the Ba vacancy (2−) cost nothing. This is with chemical potentials, counted from the elements at 0 K, of 0.00 eV for Ba, −5.66 eV for O and −4.79 eV for Se, in equilibrium with elemental Ba, solid BaO from the Materials Project and solid BaSe from the Materials Project.", "In that growth, with the Fermi level at the conduction-band bottom, the formation energies, in the order in which the acceptors would pin it, are 1.16 eV for the Ba vacancy (2−), 1.57 eV for interstitial O (2−), 3.20 eV for O on Ba (4−), 4.02 eV for Se on Ba (4−), 4.42 eV for Ba on Se (4−), 2.80 eV for interstitial Se (2−), 2.84 eV for Ba on Se (2−), 4.77 eV for Se on Ba (3−, spin 1/2), 4.89 eV for O on Ba (3−, spin 1/2), 2.60 eV for Ba on Se (−, spin 1/2), 5.43 eV for Se on Ba (2−), 5.47 eV for O on Ba (2−), 3.31 eV for the Ba vacancy (−, spin 1/2), 3.59 eV for interstitial O (−, spin 1/2), 3.93 eV for interstitial Se (−, spin 1/2), 7.57 eV for O on Ba (−, spin 1/2) and 7.61 eV for Se on Ba (−, spin 1/2). Where a defect costs more at a greater charge, by these energies it never takes that charge with the Fermi level in the gap. Around the Ba vacancy (2−), its 3 nearest O (at first 2.53 to 2.75 Å away) move by 0.3 to 0.8 Å outwards.", "HSE06 often falls short in a gap this wide. DD-RSH-CAM, a hybrid whose exact exchange follows the crystal's screening in r²SCAN, puts the band edges 3.6 eV apart, by our DFT code and without spin–orbit coupling. In oxides that is often 0.5 eV or more too wide. With its edges in place of HSE06's, the same defects would give an n-type limit of −0.26 eV. In our tests on four oxides and nitrides, published n-type limits lay within about 0.2 eV of DD-RSH-CAM's, and three p-type ones between the two hybrids'.", "The Se vacancy (3+) is left out, since it doesn't hold that charge here, and takes electrons from the valence band or from distant atoms. The Se vacancy (2−), the Se vacancy (−), Ba on O (2−), Ba on O (−) and Ba on Se (3−) are left out, since each doesn't hold that charge here, and gives electrons to the conduction band or to distant atoms. Whether a defect holds a charge was tested only in PBEsol or r²SCAN, so a state that is left out might be held with the Fermi level between r²SCAN's band edge and HSE06's. The n-type limit lies beyond r²SCAN's own band edge, so such a state could pin the Fermi level sooner. A hole or an electron in a wide orbital that is made of a band's own states is taken to move with that band's edge from r²SCAN to HSE06. The formation energies above include that change, which is 0.29 eV for interstitial Ba (+, spin 1/2) and 0.59 eV for Ba on Se (4−).", "The remaining notes are on the crystal's structure and ground state.", "Another structure of this formula, one built by analogy with a form of Ba₂OTe, in space group P4/nmm, lies 75 meV per atom below the crystal."]}, "run_times": {"this_property": ["Our DFT code, r²SCAN single point, 2 runs (8 atoms): 15 s (54 k-points) and 27 s (168 k-points) on 4 vCPUs (Intel Xeon).", "Our DFT code, r²SCAN single point with band energies, 3 runs (8 atoms): from 15 s (54 k-points, bands at 4 k-points) to 45 s (54 k-points, bands at 84 k-points) on 4 vCPUs (Intel Xeon), summing to 77 s.", "Our DFT code, HSE06 single point with band energies (8 atoms, 54 k-points, bands at 4 k-points): 80 s on 16 vCPUs (Intel Xeon).", "Our DFT code, r²SCAN DFPT Γ-point phonons, permittivity and Born charges with their ground state (8 atoms, 72 k-points, further k-points of its own for the field's response): 55 s on 16 vCPUs (Intel Xeon).", "pydefect, finite-size charge corrections, 112 runs: 1 to 3 s each on 4 vCPUs, summing to 3.9 min.", "Our DFT code, r²SCAN DFPT permittivity and Born charges with their ground state (8 atoms, 72 k-points, further k-points of its own for the field's response): 21 s on 16 vCPUs (Intel Xeon).", "Our DFT code, RPA@r²SCAN dielectric matrix at one q-point with its ground state (8 atoms, 2 k-points, 952 empty bands, 150 eV screening cutoff): 12 s on 16 vCPUs (Intel Xeon).", "Our DFT code, DD-RSH-CAM single point (8 atoms, 54 k-points): 36 s on 16 vCPUs (Intel Xeon).", "Our DFT code, DD-RSH-CAM's screened stand-in single point with band energies (8 atoms, 54 k-points, bands at 4 k-points): 2.4 min on 16 vCPUs (Intel Xeon).", "Its runs, timed or not, include those on the perfect crystal, and any on an element, but not those behind its hull of competing phases."]}}